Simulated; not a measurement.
{"series": "Mo in the voids of amorphous equal alloys of Ta", "what_changes": "the other metal", "about": "These values are gathered from the members' own records, and the series may have further members that aren't given here. A pair of members is compared in the methods that have both. The methods disagree on it if two put it in opposite orders, each by more than any stated margin, and it's otherwise too close to tell if one is within that margin. Signs are counted likewise. A percentage is null where the mean size is within the margin. Agreement between methods doesn't show that they're right.", "quantities": [{"quantity": "the mean solution energy of an extra atom that was put into a void, against its element, in eV", "methods_and_checks": ["Plane-wave PAW DFT, on paths that a learned potential proposed, in cells of 100 to 120 atoms that learned potentials quenched. The other methods are single points on them, and PBEsol's and RPBE's are scaled to their own volumes. This missed its check. In 16 scored cases in glasses of metals alone, the main method's mean barrier was on average 48% from the measured activation energy of diffusion (Hahn et al., 1987; Dörner and Mehrer, 1991; Sharma et al., 1994; Faupel et al., 2003; Rigoni et al., 2024), and too low in all, where our mark was 20%. So these single hops' barriers and rates shouldn't be taken for those of long-range diffusion. Changes between guests in one glass were off by a mean of 0.18 eV, or 65% of their measured size, and 8 of the 8 over 0.3 eV had the right sign. Ag's mean barrier in CuZr was 32% over a doubtful measurement that we had set aside beforehand. No solution energy was checked. Sites differ, so in nitrides and carbides a case's mean solution energy has a standard error of about 0.24 eV (34% of its typical size), and its mean barrier one of 0.23 eV (18%). In other hosts those are 0.16 eV (26%) and 0.18 eV (16%)."], "members": [{"member": "amorphous Co₅₀Ta₅₀"}, {"member": "amorphous Ni₅₀Ta₅₀", "note": "In 6 of 6 places it took a host atom's site.", "r²SCAN": 0.86, "PBEsol": 0.82, "RPBE": 0.8}, {"member": "amorphous Cu₅₀Ta₅₀", "note": "In 5 of 6 places it took a host atom's site.", "r²SCAN": 0.99, "PBEsol": 0.97, "RPBE": 0.93}, {"member": "amorphous Ru₅₀Ta₅₀", "note": "In 2 of 6 places it took a host atom's site. Its record has doubts on 1 of 6 places.", "r²SCAN": 0.59, "PBEsol": 0.47, "RPBE": 0.51}]}, {"quantity": "the mean barrier of the lowest single hop that was found from where it came to rest, in eV", "methods_and_checks": ["Plane-wave PAW DFT, on paths that a learned potential proposed, in cells of 100 to 120 atoms that learned potentials quenched. The other methods are single points on them, and PBEsol's and RPBE's are scaled to their own volumes. This missed its check. In 16 scored cases in glasses of metals alone, the main method's mean barrier was on average 48% from the measured activation energy of diffusion (Hahn et al., 1987; Dörner and Mehrer, 1991; Sharma et al., 1994; Faupel et al., 2003; Rigoni et al., 2024), and too low in all, where our mark was 20%. So these single hops' barriers and rates shouldn't be taken for those of long-range diffusion. Changes between guests in one glass were off by a mean of 0.18 eV, or 65% of their measured size, and 8 of the 8 over 0.3 eV had the right sign. Ag's mean barrier in CuZr was 32% over a doubtful measurement that we had set aside beforehand. No solution energy was checked. Sites differ, so in nitrides and carbides a case's mean solution energy has a standard error of about 0.24 eV (34% of its typical size), and its mean barrier one of 0.23 eV (18%). In other hosts those are 0.16 eV (26%) and 0.18 eV (16%)."], "members": [{"member": "amorphous Co₅₀Ta₅₀"}, {"member": "amorphous Ni₅₀Ta₅₀", "note": "In 6 of 6 places it took a host atom's site.", "r²SCAN": 1.49, "PBEsol": 1.42, "RPBE": 1.31}, {"member": "amorphous Cu₅₀Ta₅₀", "note": "In 5 of 6 places it took a host atom's site.", "r²SCAN": 0.97, "PBEsol": 0.94, "RPBE": 0.88}, {"member": "amorphous Ru₅₀Ta₅₀", "note": "In 2 of 6 places it took a host atom's site. Its record has doubts on 1 of 6 places.", "r²SCAN": 1.48, "PBEsol": 1.51, "RPBE": 1.37}]}, {"quantity": "the mean energy at that hop's top, against the guest's element, in eV", "methods_and_checks": ["Plane-wave PAW DFT, on paths that a learned potential proposed, in cells of 100 to 120 atoms that learned potentials quenched. The other methods are single points on them, and PBEsol's and RPBE's are scaled to their own volumes. This missed its check. In 16 scored cases in glasses of metals alone, the main method's mean barrier was on average 48% from the measured activation energy of diffusion (Hahn et al., 1987; Dörner and Mehrer, 1991; Sharma et al., 1994; Faupel et al., 2003; Rigoni et al., 2024), and too low in all, where our mark was 20%. So these single hops' barriers and rates shouldn't be taken for those of long-range diffusion. Changes between guests in one glass were off by a mean of 0.18 eV, or 65% of their measured size, and 8 of the 8 over 0.3 eV had the right sign. Ag's mean barrier in CuZr was 32% over a doubtful measurement that we had set aside beforehand. No solution energy was checked. Sites differ, so in nitrides and carbides a case's mean solution energy has a standard error of about 0.24 eV (34% of its typical size), and its mean barrier one of 0.23 eV (18%). In other hosts those are 0.16 eV (26%) and 0.18 eV (16%)."], "members": [{"member": "amorphous Co₅₀Ta₅₀"}, {"member": "amorphous Ni₅₀Ta₅₀", "note": "In 6 of 6 places it took a host atom's site.", "r²SCAN": 2.34, "PBEsol": 2.24, "RPBE": 2.11}, {"member": "amorphous Cu₅₀Ta₅₀", "note": "In 5 of 6 places it took a host atom's site.", "r²SCAN": 1.95, "PBEsol": 1.91, "RPBE": 1.81}, {"member": "amorphous Ru₅₀Ta₅₀", "note": "In 2 of 6 places it took a host atom's site. Its record has doubts on 1 of 6 places.", "r²SCAN": 2.06, "PBEsol": 1.97, "RPBE": 1.88}]}]}